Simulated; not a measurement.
{"material": "amorphous Zr₀.₈Dy₀.₂O₁.₉ on InGaAs₂", "family": "amorphous insulators on silicon, germanium and other cubic channels", "design": {"channel": "InGaAs2", "host": "Zr", "guest": "Dy", "share": 0.2, "nitrogen": 0}, "what": "one cell of amorphous Zr₀.₈Dy₀.₂O₁.₉", "formula": "Dy6Zr24O57", "method": "Quenched from the melt with the learned potential PET-MAD, which also gave the vibrations, and relaxed with its cell in r²SCAN (our DFT code). The gap with vibrations is from one snapshot, so its difference from the gap at rest is noisy. A gap is at Γ. It passes over one filled level for every 20 anions, and up to as many empty ones that are spread over fewer than ten atoms. The optical permittivity is from r²SCAN in VASP.", "check_against_measurements": {"summary": "This method failed its check, against internal photoemission from one group on 12 channels and photoemission from seven groups on silicon. Between channels, a change in the insulator's conduction edge over the channel's valence edge was 0.68 eV off (root mean square), where 0.5 was allowed and predicting no change gives 0.70. A change of insulator was 0.69 eV off for electrons, against 0.64, and 0.87 for holes, against 0.92. Without silica, both were about twice as far off as predicting no change. Against internal photoemission, the conduction edges of insulators other than silica lay 0.5 eV too low on silicon, on average, and 0.5 eV too high on germanium. Barriers for holes were 0.7 eV too high on average, and Al₂O₃'s and HfO₂'s on silicon 0.9 to 2.3 eV too high. Nine of the alloy channels weren't compared, SiGe among them. The channel's gap, which the barrier for electrons subtracts, is unchecked, as are the density, the permittivity and the bonds.", "properties": {}}, "known_limit": "Where our DFT code holds a lanthanide's 4f shell in the core, it uses pslibrary's PAW files with an added f projector. That projector was set by agreement with VASP, so a repeat in VASP isn't wholly independent.", "caveats": ["The learned potential treated Dy as Y. DFT has Dy with its 4f shell in the core, so the edges leave out any 4f levels.", "By our own rule, a cell is partly crystallised if its cations' strongest Bragg peak is over half a perfect crystal's. Glassy ones have 0.15 to 0.4 of it, and some lie between.", "The hybrid's gaps of these glasses can miss those of real films by about 2 eV either way. Silica's is 9.9 eV against a measured 8.9 (Afanas'ev and Stesmans, 2000)."], "quench_ps": 14.1, "partly_crystallised": true, "density_g_cm3": 6.186, "optical_permittivity_zz": 4.573, "gap_ev": {"r2scan": 4.318, "hse06": 5.402, "dielectric_dependent_pbe0": 5.871, "dielectric_dependent_pbe0_with_vibrations": 5.757}, "cations": {"Dy": {"anions_around": 7.5, "median_bond_angstrom": 2.322}, "Zr": {"anions_around": 6.958, "median_bond_angstrom": 2.163}}, "largest_force_left_ev_angstrom": 0.057, "structure_from_learned_potential": {"lattice_angstrom": [[10.379, 0.0, 0.0], [0.0, 10.379, 0.0], [0.0, 0.0, 10.379]], "sites_fractional": [["O", 0.9256, 0.8045, 0.5904], ["O", 0.2131, 0.8773, 0.1587], ["Zr", 0.9901, 0.7375, 0.2549], ["Dy", 0.767, 0.3517, 0.7209], ["O", 0.9587, 0.248, 0.7612], ["Zr", 0.1129, 0.873, 0.9741], ["Zr", 0.6531, 0.7184, 0.2833], ["O", 0.7788, 0.7057, 0.7645], ["O", 0.6534, 0.2279, 0.5929], ["O", 0.8091, 0.8461, 0.283], ["O", 0.3024, 0.4461, 0.5563], ["O", 0.6881, 0.4573, 0.9241], ["O", 0.2535, 0.9048, 0.7061], ["O", 0.979, 0.6286, 0.4463], ["O", 0.6529, 0.5579, 0.4239], ["Dy", 0.4569, 0.305, 0.5707], ["O", 0.0472, 0.5162, 0.8274], ["O", 0.1021, 0.1875, 0.3847], ["Zr", 0.1662, 0.5288, 0.4366], ["Zr", 0.1279, 0.8596, 0.5416], ["Zr", 0.8725, 0.8991, 0.7671], ["Dy", 0.6858, 0.6798, 0.9602], ["O", 0.9577, 0.0046, 0.9094], ["Zr", 0.8273, 0.9368, 0.4537], ["O", 0.403, 0.2957, 0.7777], ["O", 0.6376, 0.0266, 0.4051], ["O", 0.3215, 0.5222, 0.3053], ["O", 0.074, 0.1122, 0.1417], ["Zr", 0.8466, 0.4915, 0.4003], ["Zr", 0.148, 0.4896, 0.9969], ["O", 0.6821, 0.2135, 0.8608], ["Zr", 0.9719, 0.2549, 0.2403], ["O", 0.5008, 0.3329, 0.0491], ["O", 0.3373, 0.5184, 0.0635], ["Zr", 0.4771, 0.4496, 0.8817], ["Zr", 0.4655, 0.4318, 0.2144], ["Zr", 0.039, 0.1896, 0.9452], ["O", 0.8663, 0.1923, 0.0533], ["Zr", 0.6931, 0.2075, 0.39], ["O", 0.4692, 0.7515, 0.6246], ["O", 0.75, 0.9892, 0.6394], ["O", 0.8542, 0.1008, 0.3206], ["O", 0.2914, 0.7778, 0.9511], ["Zr", 0.639, 0.6415, 0.6153], ["Zr", 0.3011, 0.6948, 0.1883], ["O", 0.0034, 0.021, 0.6011], ["O", 0.0325, 0.4276, 0.3229], ["O", 0.7133, 0.9306, 0.8821], ["O", 0.4545, 0.7963, 0.2797], ["O", 0.8589, 0.2979, 0.4821], ["Dy", 0.4758, 0.9794, 0.0985], ["O", 0.6701, 0.7927, 0.4768], ["Zr", 0.975, 0.6258, 0.6762], ["Zr", 0.3103, 0.0875, 0.7727], ["O", 0.0568, 0.4319, 0.588], ["O", 0.0245, 0.9035, 0.3715], ["O", 0.1134, 0.6393, 0.1183], ["O", 0.1823, 0.7116, 0.3515], ["O", 0.5669, 0.4671, 0.6826], ["O", 0.6403, 0.828, 0.1056], ["O", 0.8157, 0.5264, 0.6068], ["Zr", 0.6156, 0.0651, 0.7639], ["O", 0.1906, 0.3091, 0.9003], ["O", 0.0301, 0.7766, 0.8183], ["O", 0.8309, 0.6127, 0.2388], ["O", 0.773, 0.341, 0.2439], ["Zr", 0.6973, 0.285, 0.0492], ["Dy", 0.4738, 0.9142, 0.477], ["Dy", 0.8084, 0.9834, 0.0995], ["O", 0.6344, 0.1149, 0.1243], ["O", 0.171, 0.6743, 0.6157], ["O", 0.9539, 0.8269, 0.0828], ["O", 0.4588, 0.0706, 0.6331], ["O", 0.5743, 0.5768, 0.1601], ["O", 0.2978, 0.535, 0.818], ["O", 0.5117, 0.6525, 0.8583], ["Zr", 0.0222, 0.2078, 0.5651], ["Zr", 0.1965, 0.0367, 0.2811], ["O", 0.2064, 0.2078, 0.6444], ["Zr", 0.1965, 0.3963, 0.7208], ["O", 0.2668, 0.9551, 0.4501], ["Zr", 0.3345, 0.7246, 0.7685], ["O", 0.1915, 0.0512, 0.9229], ["O", 0.4604, 0.0306, 0.8872], ["O", 0.5228, 0.308, 0.3598], ["O", 0.3673, 0.0898, 0.234], ["O", 0.0342, 0.3599, 0.0763]]}, "structure_after_r2scan": {"lattice_angstrom": [[10.149, -0.082, -0.315], [-0.082, 10.67, 0.228], [-0.315, 0.228, 10.12]], "sites_fractional": [["O", 0.9137, 0.8063, 0.5838], ["O", 0.0928, 0.9105, 0.1529], ["Zr", 0.9914, 0.7474, 0.2335], ["Dy", 0.7828, 0.3642, 0.7209], ["O", 0.98, 0.2605, 0.7571], ["Zr", 0.1174, 0.863, 0.964], ["Zr", 0.6433, 0.7164, 0.27], ["O", 0.7835, 0.6999, 0.7693], ["O", 0.6533, 0.2336, 0.6053], ["O", 0.8127, 0.849, 0.2664], ["O", 0.2949, 0.4514, 0.5755], ["O", 0.7, 0.4476, 0.9212], ["O", 0.268, 0.8986, 0.7403], ["O", 0.9735, 0.6408, 0.4205], ["O", 0.6417, 0.5288, 0.3602], ["Dy", 0.442, 0.3071, 0.573], ["O", 0.0283, 0.5178, 0.8239], ["O", 0.119, 0.1914, 0.401], ["Zr", 0.1754, 0.5465, 0.4383], ["Zr", 0.124, 0.87, 0.5772], ["Zr", 0.8679, 0.8896, 0.7671], ["Dy", 0.7241, 0.6605, 0.9836], ["O", 0.9618, 0.0024, 0.9078], ["Zr", 0.8234, 0.9297, 0.4444], ["O", 0.412, 0.2948, 0.7925], ["O", 0.6403, 0.0258, 0.3894], ["O", 0.3515, 0.5281, 0.3356], ["O", 0.1285, 0.1744, 0.1555], ["Zr", 0.8447, 0.4943, 0.3853], ["Zr", 0.1187, 0.4819, 0.0087], ["O", 0.725, 0.2067, 0.8618], ["Zr", 0.9853, 0.2625, 0.2499], ["O", 0.5236, 0.3463, 0.0646], ["O", 0.3053, 0.4895, 0.0988], ["Zr", 0.4872, 0.4454, 0.882], ["Zr", 0.4855, 0.4379, 0.2349], ["Zr", 0.0445, 0.18, 0.9608], ["O", 0.8862, 0.1556, 0.0934], ["Zr", 0.6946, 0.2052, 0.4091], ["O", 0.4545, 0.7556, 0.6174], ["O", 0.7537, 0.9942, 0.6288], ["O", 0.8808, 0.1145, 0.3926], ["O", 0.3225, 0.7934, 0.9881], ["Zr", 0.6261, 0.6487, 0.6411], ["Zr", 0.3186, 0.6703, 0.1715], ["O", 0.0171, 0.0164, 0.643], ["O", 0.0415, 0.4386, 0.3106], ["O", 0.7072, 0.9302, 0.865], ["O", 0.4553, 0.7917, 0.2709], ["O", 0.8567, 0.3177, 0.4983], ["Dy", 0.471, 0.9615, 0.0874], ["O", 0.6612, 0.7743, 0.4685], ["Zr", 0.9709, 0.6287, 0.6606], ["Zr", 0.3137, 0.0846, 0.773], ["O", 0.0473, 0.4609, 0.5818], ["O", 0.0287, 0.9045, 0.3884], ["O", 0.1197, 0.6666, 0.0767], ["O", 0.1883, 0.7077, 0.3146], ["O", 0.567, 0.4669, 0.6783], ["O", 0.6324, 0.8215, 0.0874], ["O", 0.7981, 0.5448, 0.5846], ["Zr", 0.6246, 0.078, 0.752], ["O", 0.1831, 0.3207, 0.9229], ["O", 0.0475, 0.7822, 0.7939], ["O", 0.8221, 0.6161, 0.2038], ["O", 0.7746, 0.3253, 0.2499], ["Zr", 0.7119, 0.2685, 0.0511], ["Dy", 0.4654, 0.9173, 0.4503], ["Dy", 0.8009, 0.9647, 0.067], ["O", 0.6347, 0.1026, 0.1065], ["O", 0.1743, 0.6829, 0.608], ["O", 0.9071, 0.7868, 0.0208], ["O", 0.4537, 0.082, 0.6248], ["O", 0.5331, 0.6017, 0.1313], ["O", 0.2985, 0.5384, 0.8309], ["O", 0.5338, 0.6491, 0.8405], ["Zr", 0.0119, 0.1906, 0.5675], ["Zr", 0.179, 0.0296, 0.2958], ["O", 0.2071, 0.2187, 0.6517], ["Zr", 0.1795, 0.3957, 0.7305], ["O", 0.26, 0.9615, 0.4788], ["Zr", 0.3499, 0.7215, 0.7805], ["O", 0.2032, 0.0507, 0.9356], ["O", 0.4758, 0.0451, 0.883], ["O", 0.5147, 0.2886, 0.368], ["O", 0.3633, 0.02, 0.255], ["O", 0.9751, 0.3653, 0.0584]]}, "run_times": ["r²SCAN and HSE06 on the channel's crystal in our DFT code (8 atoms): 279 s on 16 vCPUs (AMD EPYC).", "melt, quench and vibrations of the glass with PET-MAD, 6 runs (87 atoms): 857 to 2,019 s each on 4 vCPUs (AMD EPYC, Intel Xeon).", "r²SCAN relaxation of the glass in our DFT code, 6 runs (87 atoms): 115 to 360 s each on 16 vCPUs (AMD EPYC, Intel Xeon).", "levels of the glass in our DFT code, once with HSE06 and twice with dielectric-dependent PBE0, 6 runs (87 atoms): 137 to 393 s each on 16 vCPUs (AMD EPYC, Intel Xeon).", "melt and quench of the insulator on the channel with PET-MAD, 10 runs (245 atoms): 745 to 2,674 s each on 16 vCPUs (AMD EPYC, Intel Xeon).", "r²SCAN relaxation of the stack in our DFT code, 10 runs (245 atoms): 249 to 800 s each on 16 vCPUs (AMD EPYC, Intel Xeon)."]}